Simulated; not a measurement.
{"formula": "C11H11ClN2Sn", "space_group": "P-1", "property": "band gap under pressure", "method": {"name": "r²SCAN+rVV10, from cells of slightly less and more volume with the shape and atoms relaxed, at 0 K", "program": "dft", "known_error": "In our tests of r²SCAN on nine mostly stiff crystals without moments, the gap's dE/d ln V was on average 1.0 eV from the measured one and its dE/dP 7 meV per GPa, though a soft crystal's error per GPa can be many times that."}, "notes": ["Its molecules, chains or layers are only weakly bound to one another, so the modulus, and any slope per GPa, is rough.", "The slopes leave out spin–orbit coupling, which can change them.", "The remaining notes are on the crystal's structure and ground state.", "In a crystal of molecules, the gap in r²SCAN+rVV10 was typically 35 to 45% narrower than by G₀W₀ in our tests."], "caution": "Some of these results are doubtful; see the notes after them.", "values": {"gap_slope_with_pressure_meV_per_GPa": -50.1, "gap_slope_with_log_volume_eV": 0.54, "least_direct_gap_slope_with_log_volume_eV": 0.46, "hydrostatic_bulk_modulus_GPa": 10.8}, "structure": {"cell": {"a": 7.957, "b": 9.047, "c": 8.903, "alpha": 112.59, "beta": 105.23, "gamma": 96.32}, "sites": [["N", "2i", 0.1321, 0.4099, 0.3007], ["N", "2i", 0.1746, 0.7083, 0.5496], ["H", "2i", 0.0091, 0.2479, 0.0449], ["H", "2i", 0.0073, 0.9714, 0.6302], ["H", "2i", 0.1634, 0.0275, 0.0702], ["H", "2i", 0.185, 0.0928, 0.825], ["H", "2i", 0.2182, 0.0522, 0.6261], ["H", "2i", 0.3744, 0.9232, 0.9663], ["H", "2i", 0.3801, 0.0834, 0.3571], ["H", "2i", 0.404, 0.4947, 0.8718], ["H", "2i", 0.4297, 0.349, 0.6066], ["H", "2i", 0.4101, 0.4195, 0.1639], ["H", "2i", 0.4748, 0.3021, -0.013], ["Sn", "2i", 0.0051, 0.6157, 0.2832], ["C", "2i", 0.1031, 0.2642, 0.1664], ["C", "2i", 0.1521, 0.9987, 0.6934], ["C", "2i", 0.1886, 0.1433, 0.1813], ["C", "2i", 0.2135, 0.8499, 0.6946], ["C", "2i", 0.2449, 0.442, 0.4602], ["C", "2i", 0.261, 0.5989, 0.5945], ["C", "2i", 0.3087, 0.175, 0.3421], ["C", "2i", 0.3231, 0.8317, 0.8339], ["C", "2i", 0.3359, 0.3231, 0.4819], ["C", "2i", 0.3568, 0.6742, 0.7725], ["C", "2i", 0.4751, 0.6084, 0.878], ["Cl", "2i", 0.2547, 0.7193, 0.1987]], "relaxed_in": "r²SCAN+rVV10", "starting_structure": "a measured one from the Crystallography Open Database"}, "ground_state": {"method": "r²SCAN+rVV10", "program": "dft", "energy_above_hull_meV_per_atom": 156, "band_gap_eV": 2.18, "band_gap_with_spin_orbit_eV": 2.18, "magnetic_order": "none"}, "notes_on_the_results": {"notes": ["With 2% less and more volume (steps of 0.02 in ln V), and the shape and atoms relaxed, the pressure changes by +0.23 and −0.20 GPa, which is a bulk modulus of 10.8 GPa. Each 1% of volume changes a by 0.47%, b by 0.33% and c by 0.31%, and the angles too.", "The r²SCAN+rVV10 gap changes by −11 meV when squeezed and by +11 meV when stretched, so dE/d ln V is 0.54 eV and dE/dP is −50.1 meV per GPa.", "The least direct gap changes by −9 meV when squeezed and by +9 meV when stretched, so its dE/d ln V is 0.46 eV and its dE/dP is −42.3 meV per GPa.", "A slope of under 1 eV in the volume is within the method's error, so even its sign is unsure."]}, "run_times": {"this_property": ["r²SCAN+rVV10 relaxation in a fixed cell, 11 runs (52 atoms, 80 k-points): from 31 s (1 step) to 4.7 min (9 steps) on 16 vCPUs (Intel Xeon), summing to 21 min.", "r²SCAN+rVV10 single point with band energies, 3 runs (52 atoms, 3×3×3 k-mesh, bands at 64 k-points): 28 to 42 s each on 16 vCPUs (Intel Xeon), summing to 1.8 min.", "Together these used 6.1 vCPU-hours."]}}